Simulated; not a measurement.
{"material": "amorphous Si₁₃Te₈₇", "family": "infrared chalcogenide glasses", "design": {"base": "Te", "second": "Si", "second_percent": 13, "third": null, "third_percent": 0, "fourth": null, "fourth_percent": 0}, "nominal_atomic_percent": {"Si": 13.0, "Te": 87.0}, "method": "One cell of this glass, which learned potentials quenched from the melt and DFT then relaxed. One cell's values scatter about the glass's. The melts were cooled under a load, which was chosen to bring six trial glasses near their measured densities. So fast a quench leaves more disorder than a real glass has, and the composition may really crystallise or unmix. VASP then calculated the cells in r²SCAN+rVV10 at one k-point, without spin. A cell counts as relaxed if no force is over 0.15 eV/Å. A learned potential proposes how the ions follow a strain or a field, and directions in which it slides are pinned. That can leave one cell's modulus a fifth too high. The moduli are Voigt's averages, an upper bound. Neighbours are counted within 0.4 Å of the sum of their covalent radii but not across four-membered rings, and their means are over the atoms. The mean bond length averages each kind of bond's median. The formation energy is from the elements' crystals and molecules, whose runs had their own cutoff and k-meshes, with no correction. The electrons' responses are plain r²SCAN's. The spectrum is of independent electrons on a finer mesh, with the empty bands raised by HSE06's shift. Tauc's line is fitted where α is 100,000 to 400,000 per cm. The index is at 1550 nm, from that spectrum alone. The index leaves out the defects' absorption, below the Tauc gap or under 0.25 eV in r²SCAN. A nearly gapless cell's index can be a fifth from the others'.", "check_against_measurements": {"summary": "Against measurements on chalcogenide films and glasses, this method's mean error, and its root-mean-square error in a change, were: density 3% low and 4% (32 cases, and 1 with no value); Young's modulus 14% low and 20% (32 cases); index 7% high and 11% (18 cases); dielectric constant κ 4% high and 24% (8 cases, and 2 with no value); Tauc gap 22% low and 29% (27 cases). Over amorphous materials of all sorts, they were 1% high and 2% for 50 bond lengths, and 1% high and 13% for 53 coordination numbers. Between like materials the Tauc gap did no better than predicting no change. There were too few cases to judge dielectric constant κ. No formation energy or thermal conductivity was compared.", "properties": {"density": {"bar": "met", "least_change_taken_as_resolved": "10%"}, "Young's modulus": {"bar": "missed, with an error in a change of 20%, against a bar of 13% and 44% for predicting no change", "least_change_taken_as_resolved": "22%"}, "refractive index": {"bar": "missed, with an error in a change of 11%, against a bar of 3.5% and 22% for predicting no change", "least_change_taken_as_resolved": "13%"}, "mean bond length": {"bar": "missed, with an error in a change of 2.7% among films, against a bar of 2% and 22% for predicting no change", "least_change_taken_as_resolved": "4%"}, "mean coordination number": {"bar": "missed, with an error in a change of 13% (15% among films), against a bar of 10% and 69% for predicting no change", "least_change_taken_as_resolved": "17%"}}, "failed": {"Tauc gap, between like materials": "an error in a change of 29%, against a bar of 9% and 24% for predicting no change"}}, "atoms_in_the_cell": {"Si": 13, "Te": 87}, "density_g_per_cm3": 5.3, "youngs_modulus_gpa": 20.322, "mean_coordination": 2.34, "mean_bond_length_angstrom": 2.707, "formation_energy_ev_per_atom": 0.086, "bulk_modulus_gpa": 15.77, "shear_modulus_gpa": 7.906, "failures": [], "structure_from_the_learned_potential": {"cubic_cell_side_angstrom": 15.136, "positions_angstrom": {"Si": [[13.893, 10.972, 4.099], [2.494, 12.496, 13.89], [10.026, 2.199, 5.022], [6.068, 6.732, 9.958], [8.505, 9.226, 8.405], [9.232, 11.208, 11.332], [2.65, 11.784, 7.614], [3.453, 6.592, 2.737], [1.703, 5.132, 2.203], [5.909, 14.956, 2.312], [11.617, 1.047, 6.304], [8.066, 8.192, 3.866], [0.935, 10.852, 11.106]], "Te": [[8.046, 0.272, 7.858], [3.537, 13.736, 11.895], [11.396, 13.795, 5.704], [12.822, 2.953, 2.122], [9.522, 7.312, 7.159], [8.002, 14.499, 3.691], [5.815, 3.755, 12.87], [12.457, 1.0, 0.007], [1.17, 12.823, 9.461], [11.338, 10.972, 3.92], [12.247, 9.523, 6.767], [12.493, 9.309, 12.872], [11.352, 12.566, 1.596], [9.772, 8.873, 10.545], [3.161, 0.963, 13.302], [15.027, 5.205, 10.243], [14.381, 8.766, 5.145], [3.066, 4.234, 7.949], [14.481, 0.768, 11.499], [2.348, 2.478, 11.099], [2.105, 12.352, 5.235], [3.274, 9.885, 11.31], [5.276, 14.523, 6.476], [14.257, 5.842, 7.607], [1.606, 6.15, 6.471], [6.017, 8.955, 8.697], [10.767, 1.063, 8.692], [14.739, 0.375, 8.239], [1.1, 6.968, 12.85], [9.815, 1.299, 2.672], [13.946, 11.389, 8.112], [10.08, 0.623, 12.043], [1.237, 3.563, 4.148], [12.455, 14.143, 12.043], [4.946, 12.663, 1.797], [10.516, 11.406, 13.531], [12.237, 8.465, 0.319], [7.775, 2.441, 6.157], [5.027, 12.403, 8.247], [2.3, 9.281, 7.928], [6.779, 11.351, 11.759], [7.022, 2.857, 10.618], [9.008, 11.479, 7.412], [10.559, 4.641, 5.264], [6.574, 13.815, 13.091], [14.761, 6.415, 1.695], [2.738, 8.872, 3.554], [7.277, 6.432, 5.528], [8.655, 6.588, 13.227], [3.72, 10.303, 14.095], [4.275, 8.872, 5.969], [0.026, 1.48, 2.754], [6.409, 8.639, 1.938], [0.118, 11.879, 13.262], [2.346, 0.316, 7.259], [15.133, 1.095, 14.28], [11.369, 3.799, 9.467], [4.229, 1.137, 3.678], [11.347, 5.928, 14.686], [10.513, 7.871, 3.233], [2.53, 13.887, 0.857], [13.781, 2.311, 6.465], [0.409, 4.354, 13.64], [6.288, 1.212, 0.278], [14.337, 13.095, 5.521], [7.933, 5.22, 9.217], [2.652, 3.908, 0.167], [5.277, 3.376, 2.321], [4.616, 5.224, 4.517], [8.862, 13.797, 14.691], [13.234, 4.833, 4.542], [13.969, 13.478, 1.303], [5.012, 6.483, 0.719], [15.056, 10.954, 1.922], [11.272, 3.076, 12.181], [4.117, 1.409, 9.24], [8.174, 11.96, 1.693], [12.557, 6.069, 11.059], [7.551, 10.466, 4.689], [7.94, 4.205, 14.563], [10.201, 12.779, 9.666], [3.73, 5.838, 10.124], [1.292, 8.126, 0.276], [6.097, 7.533, 12.339], [10.157, 5.264, 2.047], [8.4, 9.646, 0.021], [14.406, 9.312, 10.081]]}}, "structure_relaxed_by_dft": {"cubic_cell_side_angstrom": 15.315, "positions_angstrom": {"Si": [[14.008, 11.098, 4.152], [2.618, 12.721, 13.972], [10.168, 2.239, 5.163], [6.039, 6.856, 10.116], [8.662, 9.306, 8.648], [9.37, 11.4, 11.496], [2.721, 11.888, 7.614], [3.472, 6.603, 2.775], [1.737, 5.114, 2.201], [6.077, 15.109, 2.24], [11.525, 1.0, 6.643], [8.251, 8.297, 3.931], [1.027, 11.026, 11.216]], "Te": [[7.766, 0.463, 7.826], [3.691, 13.959, 11.97], [11.494, 13.938, 5.991], [12.978, 2.743, 2.135], [9.65, 7.382, 7.341], [8.094, 14.657, 3.732], [5.862, 3.841, 13.095], [12.738, 0.911, 15.19], [1.299, 12.932, 9.506], [11.437, 11.085, 3.998], [12.315, 9.683, 6.881], [12.752, 9.575, 13.119], [11.5, 12.623, 1.609], [9.938, 9.017, 10.812], [3.165, 0.98, 13.385], [15.088, 5.219, 10.235], [14.431, 8.871, 5.231], [3.116, 4.387, 8.015], [14.577, 0.817, 11.495], [2.47, 2.543, 11.146], [2.03, 12.485, 5.272], [3.358, 10.035, 11.517], [5.115, 14.699, 6.269], [14.391, 5.664, 7.498], [1.585, 6.233, 6.515], [6.144, 9.042, 8.787], [10.408, 1.136, 8.93], [14.787, 0.294, 8.566], [1.057, 6.939, 13.013], [10.213, 1.137, 2.864], [14.069, 11.463, 8.227], [10.143, 0.894, 12.417], [1.27, 3.524, 4.173], [12.434, 14.519, 12.164], [4.984, 12.845, 1.801], [10.507, 11.61, 13.788], [12.568, 8.658, 0.37], [7.821, 2.596, 6.084], [5.138, 12.527, 8.069], [2.386, 9.395, 7.955], [6.896, 11.478, 11.83], [7.038, 2.928, 10.815], [9.184, 11.571, 7.644], [10.839, 4.67, 5.379], [6.638, 13.944, 13.222], [14.933, 6.358, 1.725], [2.784, 8.882, 3.618], [7.473, 6.598, 5.667], [8.603, 6.826, 13.427], [3.822, 10.526, 14.249], [4.31, 8.797, 6.037], [0.043, 1.407, 2.852], [6.457, 8.721, 2.042], [0.225, 12.149, 13.345], [2.665, 0.37, 7.335], [0.163, 0.958, 14.46], [11.324, 3.874, 9.501], [4.344, 1.161, 3.531], [11.419, 6.224, 14.829], [10.685, 7.988, 3.22], [2.668, 14.167, 0.748], [13.758, 2.237, 6.923], [0.538, 4.259, 13.75], [6.557, 1.089, 0.149], [14.48, 13.209, 5.627], [7.882, 5.278, 9.416], [2.756, 3.932, 0.161], [5.428, 3.467, 2.304], [4.77, 5.228, 4.488], [8.899, 13.871, 14.918], [13.507, 4.648, 4.573], [14.08, 13.616, 1.096], [5.054, 6.638, 0.759], [15.156, 11.083, 1.946], [11.395, 3.342, 12.244], [4.363, 1.584, 9.331], [8.248, 11.966, 1.882], [12.626, 6.165, 10.982], [7.834, 10.609, 4.726], [7.974, 4.371, 14.756], [10.501, 12.848, 9.816], [3.664, 6.025, 10.191], [1.227, 8.073, 0.25], [6.055, 7.639, 12.524], [10.393, 5.396, 1.982], [8.348, 9.656, 0.133], [14.571, 9.478, 10.312]]}}, "run_times": ["melt and quench on a learned NEP in LAMMPS, and an anneal on PET-MAD-S 1.6, 6 runs (100 atoms): 871 to 1,377 s each on 4 vCPUs (AMD EPYC).", "r²SCAN+rVV10 relaxation in VASP, 6 runs (100 atoms): 1,173 to 4,879 s each on 16 vCPUs (AMD EPYC).", "r²SCAN response to a field in VASP, with no result, 3 runs: 126 to 134 s each on 16 vCPUs (AMD EPYC).", "r²SCAN+rVV10 elastic constants in VASP, 6 runs (100 atoms): 860 to 2,123 s each on 16 vCPUs (AMD EPYC, Intel Xeon).", "HSE06 levels in VASP, 4 runs (100 atoms): 212 to 363 s each on 16 vCPUs (AMD EPYC).", "r²SCAN optical spectrum in VASP, 4 runs (100 atoms): 506 to 1,250 s each on 16 vCPUs (AMD EPYC).", "r²SCAN response to a field in VASP (100 atoms): 4,413 s on 16 vCPUs (AMD EPYC).", "r²SCAN+rVV10 force constants in VASP (100 atoms): 816 s on 16 vCPUs (AMD EPYC)."]}